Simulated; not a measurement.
{"material": "A free film of cubic (fluorite, Fm-3m) CeO2 with (100) faces, 6 layers of cations thick, at its crystal's own lattice, with 1 × (HF taken up) on each face of the cell", "series": ["A free film of cubic (fluorite, Fm-3m) CeO2 with (100) faces, 6 layers of cations thick, at its crystal's own lattice, with both faces ended alike. What changes is the ending.", "A free film of cubic (fluorite, Fm-3m) CeO2 with (100) faces, 6 layers of cations thick, at its crystal's own lattice, with n × (HF taken up) on each face of the cell. What changes is the number n."], "method": "Plane-wave PAW DFT in VASP 6.6.1, with static nuclei and a 600 eV cutoff, on a neutral periodic film of Ce12O24F2H2 with 14 Å of vacuum and a dipole correction. It was cut from the crystal's r²SCAN+rVV10 structure (indexed on a cell of 5.427, 5.427 and 5.427 Å at 90.0°, 90.0° and 90.0°), with a face of 5.427 × 5.427 Å at 90.0°. Energies are on a 2×2 k-mesh that is shifted off Γ. Levels are on a 2×2 one with Γ, which can miss a band's edge, and so are HSE06's energies, as differences from r²SCAN+rVV10's. One-shot HSE06 is HSE06's energy and levels on r²SCAN+rVV10's orbitals, without self-consistency. There is no vibrational energy, substrate or electrode. The learned potential PET-MAD, with an electrostatic term of ours, relaxed 423 arrangements of a face on 1 cut of the crystal, with the inside held, and then 48 whole films. With its steps, r²SCAN+rVV10 relaxed 2 structures, and this is the lowest that keeps the phase. The others ended +0.12 eV from it. No larger cell was searched, and no other phase unless the film fell into it. Every atom was free, with no symmetry. The other functionals' values are single points on that structure and on its crystal's. By our own marks, a film keeps its phase if at most a twentieth of its middle layers' bonds break, as few are new, and as vectors they lie within 0.35 Å of the crystal's on average. A bond that moves by over 1.2 Å counts as broken.", "known_errors": ["We have no measured energy for this sort of ending.", "The crystals' ionisation energies in HSE06, one-shot or self-consistent, against 9 from photoemission on oxides and GaN: 7% off on average (our mark is 10%), and 3 are too large in size; the changes between them are 71% off (mark 50%), and 24 of 27 go the right way. This missed our marks.", "A search with twice the effort, from another seed, found a lower form, by over 0.02 J/m², in 3 of 34 films with an ending or moved ions that keep their phase. The largest gain was 0.09 J/m², or 8% of their mean surface energy.", "The records give the forms so found, but a film with no such start may have missed as much.", "With hydrogen on the faces, the levels depend on which of several nearly tied arrangements is lowest. In 33 of our first 94 watered films with several forms, those within 0.1 eV of each other differed by over 0.5 eV in the vacuum's step, and by up to 1.9 eV, or 30% of an ionisation energy.", "In PBEsol, Quantum ESPRESSO's energies for each area differ from VASP's by 1.1% on average, in 82 of our bare films.", "On average over the 20 of our bare CeO2 films that had both, one-shot HSE06 differs from self-consistent HSE06 by 1.1% in the energy for each area, -0.05 eV (-0.7%) in the ionisation energy and +1.02 eV (+32.1%) in the gap."], "thickness_at_the_crystal's_density_nm": 1.63, "r²SCAN+rVV10_phase": "Of the 48 bonds that its middle has as cut, it has broken 0, and it has made 0 new. As vectors they lie 0.03 Å from the crystal's. The coordination there is 8.0. So it keeps its phase.", "energies": {"about": "The film's energy over that of its crystal and the gases, for the area of its two faces, so it's their mean. The cell takes up 2 HF, as free molecules at 0 K.", "surface_energy_J_per_m2": {"r²SCAN+rVV10": 0.625, "r²SCAN": 0.456, "PBEsol": 0.479, "LDA": 0.517, "one-shot HSE06": 0.415, "HSE06": 0.43, "spread_as_percent_of_the_main_value": 34}, "the_compound's_usual_phase": "cubic (fluorite, Fm-3m)", "the_film's_energy_over_that_phase's_crystal_and_the_gases_meV_per_cation": {"r²SCAN+rVV10": 191.3, "r²SCAN": 139.6, "PBEsol": 146.6, "LDA": 158.5, "one-shot HSE06": 127.2, "HSE06": 131.8}, "coverage": "3.40 × (HF taken up) per nm²", "energy_of_the_change_from_the_bare_film_eV": {"for": "each (HF taken up)", "r²SCAN+rVV10": -2.38, "r²SCAN": -2.239, "PBEsol": -2.132, "LDA": -2.565, "one-shot HSE06": -2.012, "HSE06": -2.026, "methods_agree_on_the_sign": "yes"}}, "r²SCAN+rVV10_stress": {"about": "The film's stress beyond its crystal's, as the mean of its two faces. It's positive where a face would shrink, and x is along the cell's first axis.", "surface_stress_N_per_m": {"xx": -0.11, "yy": -0.12, "xy": 0.0}}, "levels_eV": {"the_top's_vacuum_over_the_bottom's": {"r²SCAN+rVV10": 0.0, "r²SCAN": 0.0, "PBEsol": 0.0, "LDA": 0.0, "HSE06": 0.0}, "about_the_edges": "Against the vacuum beside each face. The film's own edges are its last filled and first empty levels, wherever in the film they lie. The crystal's edges are those of the bulk, placed by the mean potential at the middle layers' cations, so they leave out surface states and confinement.", "the_film's_own_edges": {"r²SCAN+rVV10": {"top": {"ionisation_energy": 7.58, "electron_affinity": 5.41}, "bottom": {"ionisation_energy": 7.58, "electron_affinity": 5.41}, "gap": 2.16}, "one-shot HSE06": {"top": {"ionisation_energy": 8.11, "electron_affinity": 3.68}, "bottom": {"ionisation_energy": 8.11, "electron_affinity": 3.68}, "gap": 4.43}, "HSE06": {"top": {"ionisation_energy": 8.3, "electron_affinity": 4.79}, "bottom": {"ionisation_energy": 8.3, "electron_affinity": 4.79}, "gap": 3.51}}, "the_crystal's_edges": {"r²SCAN+rVV10": {"top": {"ionisation_energy": 7.63, "electron_affinity": 5.44}, "bottom": {"ionisation_energy": 7.63, "electron_affinity": 5.44}, "gap": 2.19}, "one-shot HSE06": {"top": {"ionisation_energy": 8.17, "electron_affinity": 3.71}, "bottom": {"ionisation_energy": 8.17, "electron_affinity": 3.71}, "gap": 4.46}, "HSE06": {"top": {"ionisation_energy": 8.33, "electron_affinity": 4.83}, "bottom": {"ionisation_energy": 8.33, "electron_affinity": 4.83}, "gap": 3.51}}, "change_in_the_crystal's_ionisation_energy_from_the_bare_film_as_the_faces'_mean": {"r²SCAN+rVV10": 0.06, "one-shot HSE06": 0.04, "HSE06": 0.03, "methods_agree_on_the_sign": "too close to tell"}}, "r²SCAN+rVV10_structure": {"about": "Coordinations are Hoppe's effective ones, with their weighted bond lengths. An anion's charge is Bader's, with its hydrogens'. A face's anions are those down to 1.2 Å under its outer layer of cations.", "space_group_within_0.05_A": "P2_1", "its_cut_leaves_two_like_faces": true, "the_crystal": {"coordination": 8.0, "bond_A": 2.35, "bader_charge_e": 2.38, "anions": ["8 O on 4 cations at 2.35 Å, -1.19 e"]}, "layers_of_cations_from_the_top": {"coordination": [6.6, 7.8, 8.0, 8.0, 7.8, 6.6], "bond_A": [2.289, 2.345, 2.349, 2.349, 2.345, 2.289], "bader_charge_e": [2.39, 2.38, 2.38, 2.38, 2.38, 2.39]}, "spacings_between_them_A": [2.707, 2.717, 2.713, 2.717, 2.707], "their_changes_from_the_crystal's_percent": [-0.2, 0.1, 0.0, 0.1, -0.2], "each_face's_anions_and_any_foreign_ones_inside": {"top": ["1 F on 2 cations at 2.36 Å, -0.77 e", "1 O on 2 cations at 2.10 Å, -1.02 e", "1 O on 4 cations at 2.41 Å, -1.21 e", "1 OH on 2 cations at 2.34 Å, -0.61 e"], "bottom": ["1 F on 2 cations at 2.36 Å, -0.77 e", "1 O on 2 cations at 2.10 Å, -1.02 e", "1 O on 4 cations at 2.41 Å, -1.21 e", "1 OH on 2 cations at 2.34 Å, -0.61 e"]}, "cell_A": [[5.427, 0.0, 0.0], [0.0, 5.427, 0.0], [0.0, 0.0, 30.7]], "fractional_positions": {"H": "0.0380 0.9295 0.7722; 0.5380 0.0660 0.2278", "F": "0.8136 0.1765 0.7613; 0.3135 0.8191 0.2387", "O": "0.1665 0.8232 0.7606; 0.6634 0.6655 0.7524; 0.2436 0.2394 0.6846; 0.7434 0.2542 0.6757; 0.2549 0.7373 0.6752; 0.7567 0.7567 0.6734; 0.2507 0.2483 0.5907; 0.7511 0.2463 0.5880; 0.2497 0.7488 0.5878; 0.7498 0.7464 0.5873; 0.2504 0.2472 0.5011; 0.7504 0.2478 0.5001; 0.2504 0.7471 0.4999; 0.7504 0.7477 0.4989; 0.2498 0.2485 0.4127; 0.7497 0.2463 0.4122; 0.2512 0.7487 0.4120; 0.7507 0.7468 0.4093; 0.2568 0.2387 0.3266; 0.7549 0.2582 0.3248; 0.2433 0.7412 0.3243; 0.7436 0.7561 0.3154; 0.1633 0.3301 0.2477; 0.6665 0.1723 0.2394", "Ce": "0.5033 0.9686 0.7209; 0.9708 0.5093 0.7208; 0.0029 0.0010 0.6328; 0.4985 0.4949 0.6326; 0.9989 0.4993 0.5442; 0.5018 0.9956 0.5442; 0.0018 0.9994 0.4558; 0.4989 0.4957 0.4558; 0.9985 0.5003 0.3675; 0.5029 0.9942 0.3672; 0.4708 0.4861 0.2792; 0.0033 0.0268 0.2791"}}, "run_times": ["a crystal's r²SCAN+rVV10 relaxation in VASP, with steps from PET-MAD (12 atoms): 352 s on 16 vCPUs (AMD EPYC).", "a search of the faces with the learned potential PET-MAD, 5 runs (36 to 40 atoms): 155 to 826 s each on 16 vCPUs (AMD EPYC).", "a film's r²SCAN+rVV10 relaxation in VASP, with steps from PET-MAD, 7 runs (36 to 40 atoms): 711 to 2,290 s each on 16 vCPUs (AMD EPYC, Intel Xeon).", "relaxations with the learned potential PET-MAD, 2 runs (36 to 40 atoms): 37 s each on 8 vCPUs (AMD EPYC).", "a film's single points in VASP, in r²SCAN+rVV10, r²SCAN, PBEsol and the LDA, with Bader's charges by critic2, 2 runs (36 to 40 atoms): 749 to 908 s each on 16 vCPUs (AMD EPYC, Intel Xeon).", "a film's one-shot HSE06 single point in VASP, after one in r²SCAN+rVV10, 2 runs (36 to 40 atoms): 349 to 624 s each on 16 vCPUs (AMD EPYC, Intel Xeon).", "a film's HSE06 single point in VASP, after one in r²SCAN+rVV10, 2 runs (36 to 40 atoms): 1,993 to 4,360 s each on 32 vCPUs (AMD EPYC).", "a crystal's single points in VASP, in r²SCAN+rVV10, r²SCAN, PBEsol and the LDA, with Bader's charges by critic2 (12 atoms): 243 s on 8 vCPUs (AMD EPYC).", "a crystal's one-shot HSE06 single point in VASP, after one in r²SCAN+rVV10, 2 runs (12 atoms): 156 to 158 s each on 8 vCPUs (AMD EPYC).", "a crystal's HSE06 single point in VASP, after one in r²SCAN+rVV10 (12 atoms): 1,001 s on 16 vCPUs (AMD EPYC).", "a crystal's single points in VASP, in r²SCAN+rVV10, r²SCAN, PBEsol and the LDA, with Bader's charges by critic2 (12 atoms): 230 s on 16 vCPUs (AMD EPYC).", "a crystal's HSE06 single point in VASP, after one in r²SCAN+rVV10 (12 atoms): 1,043 s on 32 vCPUs (AMD EPYC).", "a molecule's r²SCAN+rVV10 relaxation in VASP, and its single points in the other functionals (2 atoms): 496 s on 16 vCPUs (AMD EPYC)."]}